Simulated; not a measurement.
{"formula": "K6IrF12", "space_group": "R-3", "property": "band gap", "method": {"name": "HSE06, without phonons or spin–orbit coupling", "program": "dft", "known_error": "In our tests HSE06 and r²SCAN disagreed on which magnets are half-metals, as on Co₂MnSi and Co₂FeSi, and we have no test of one spin's gap against measurement."}, "notes": ["HSE06 exaggerates a metal's splitting of the spins, and can make a half-metal of one that really has no such gap, or no moments.", "The calculation keeps the crystal's symmetry, so it could miss a gap that needs orbitals or charges to order, or atoms to pair.", "Spin–orbit coupling, which is left out, can open a gap in a partly filled 4d or 5d shell.", "The remaining notes are on the crystal's structure and ground state.", "Without a U, r²SCAN can turn an insulating oxide or halide with moments into a metal.", "r²SCAN can give a metal moments that are too large, or that the real one lacks, and can choose the wrong order."], "caution": "The crystal's structure or ground state is in some doubt; see the notes after the results.", "structure": {"cell": {"a": 11.406, "c": 10.567}, "sites": [["K", "18f", 0.03, 0.2378, 0.6378], ["Ir", "3a", 0, 0, 0], ["F", "18f", 0.0255, 0.1488, 0.9009], ["F", "18f", 0.0255, 0.229, 0.3937]], "relaxed_in": "r²SCAN", "starting_structure": "a calculated one from the Alexandria database"}, "values": {"band_gap_eV": 0.0, "gap_of_one_spin_eV": 2.05}, "ground_state": {"method": "r²SCAN", "program": "dft", "energy_above_hull_meV_per_atom": 68, "band_gap_eV": 0.0, "magnetic_order": "ferromagnetic"}, "notes_on_the_results": {"notes": ["It is a half-metal in HSE06: the minority spin has a gap of 2.05 eV, with the Fermi level about 0.5 eV above the gap's lower edge.", "In r²SCAN it is a half-metal too.", "The remaining notes are on the crystal's structure and ground state.", "The Ir ions lie on a symmetry axis and, by a rough count from the net moment, may have their d level partly filled. Uniform strains that split it led to no clearly lower state, but no run started from a Jahn–Teller distortion that alternates from ion to ion. So r²SCAN could have missed a gap that needs such a distortion, or an order of the orbitals or charges.", "The ground state's Fermi level lies less than 0.1 eV below a gap of about 0.4 eV, with 1 hole between them for every 19 atoms.", "The ground state leaves out spin–orbit coupling, which is strong on Ir, and can change or remove the moments, and with them the order and any gap."]}, "run_times": {"this_property": ["HSE06 single point with band energies (19 atoms, 54 k-points, bands at 5 k-points, spin-polarised): 2.8 min on 16 vCPUs (Intel Xeon).", "HSE06 single point with band energies (19 atoms, 54 k-points, bands at 5 k-points, spin-polarised): 2.1 min on 32 vCPUs (Intel Xeon).", "PBEsol+U single point, 6 runs (19 atoms, 2×2×2 k-mesh, spin-polarised): 15 to 24 s each on 4 vCPUs (Intel Xeon), summing to 2.1 min.", "PBEsol+U search for the lowest filling of the orbitals (19 atoms, 2×2×2 k-mesh, spin-polarised, light settings): 3.3 min on 4 vCPUs (Intel Xeon).", "Together these used 2.3 vCPU-hours."]}}